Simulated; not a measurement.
{"formula": "CaZn4", "space_group": "I4/mmm", "property": "electric field gradients and quadrupole couplings", "method": {"name": "r²SCAN", "program": "dft", "known_error": "In our tests on 74 crystals, 83 quadrupole couplings of various elements lay typically 10% from the measured ones, and within 25% four times in five, though small ones can be far off."}, "notes": ["The gradients are for atoms at rest. Vzz is the tensor's principal value of largest size. A coupling is the size of eQVzz/h, for the isotope's tabulated quadrupole moment Q (Stone, IAEA, INDC(NDS)-0833, 2021). A site's number counts its element's sites in the structure's order."], "caution": "Some of these results are doubtful; see the notes after them.", "structure": {"cell": {"a": 4.138, "c": 10.801}, "sites": [["Ca", "2a", 0, 0, 0], ["Zn", "4d", 0, 0.5, 0.25], ["Zn", "4e", 0, 0, 0.3851]], "relaxed_in": "r²SCAN", "starting_structure": "a calculated one from the Alexandria database"}, "values": {"sites": {"Ca": {"Vzz_1e21_V_per_m2": 1.02, "asymmetry": 0.0, "isotope": "43Ca", "quadrupole_coupling_size_MHz": 1.01, "highest_NQR_line_MHz": 0.216}, "Zn1": {"Vzz_1e21_V_per_m2": -1.24, "asymmetry": 0.0, "Vzz_axis": "along c", "isotope": "67Zn", "quadrupole_coupling_size_MHz": 3.65, "highest_NQR_line_MHz": 1.1}, "Zn2": {"Vzz_1e21_V_per_m2": -0.8, "asymmetry": 0.0, "Vzz_axis": "along c (towards a neighbouring Zn)", "isotope": "67Zn", "quadrupole_coupling_size_MHz": 2.36, "highest_NQR_line_MHz": 0.708}}}, "ground_state": {"method": "r²SCAN", "program": "dft", "energy_above_hull_meV_per_atom": 24, "magnetic_order": "none"}, "notes_on_the_results": {"notes": ["At Zn1, a coarser mesh of k-points changes the gradient by 5%.", "At Zn2, a coarser mesh of k-points changes the gradient by 21%.", "At Ca, a coarser mesh of k-points may change the gradient by up to a quarter, or by 0.04 × 10²¹ V/m² where it is small."]}, "run_times": {"this_property": ["r²SCAN single point with electric field gradients, 2 runs (5 atoms): 12 s (2,025 k-points) and 22 s (4,608 k-points) on 4 vCPUs (AMD EPYC)."]}}